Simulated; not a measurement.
{"formula": "Sc2MgAu4Sn", "space_group": "R-3m", "property": "relaxed structure and formation energy", "method": {"name": "r²SCAN", "program": "our DFT code", "known_error": "On alloys and other crystals with few anions or none in our tests, it missed measured formation enthalpies by 0.05 eV per atom and volumes by 1.5% on average. Its competing phases and elements may have used any of our builds. Put on one zero, their energies agreed within 0.13 meV per atom in nine of ten, but about one magnetic run in fifty ended in another state."}, "notes": ["A learned potential took the relaxation's first steps, and DFT finished it. No distortion of lower symmetry was looked for, except any that an order of spins or orbitals brings, so the crystal may be unstable against one.", "The values with spin–orbit coupling rest on a further run, with no atom moved. All the others leave it out. In our tests on six compounds, our DFT code and VASP differed by 0.01 eV per atom on average in the coupling's effect on the formation energy.", "The hull is built from a list of measured and predicted phases of these elements, in the same method. Most of those were relaxed by a learned potential and then loosely by DFT, which in a few left the potential's cell as it was.", "In our tests the cohesive energies of 22 transition metals missed by 0.4 eV per atom on average, and a compound carries its elements' errors in proportion.", "The states at the Fermi level are averaged over about 0.1 eV.", "A label such as Au1 counts that element's sites, in the structure's order.", "The formation energy is relative to hcp Sc (ferromagnetic in r²SCAN, unlike the real metal; the moments lower that metal by about 40 meV per Sc atom), hcp Mg, fcc Au and grey Sn.", "Our list of phases has no other structure of this formula, so none was compared.", "r²SCAN puts grey tin, the reference for Sn, about 0.1 eV per atom too far below white tin, the metal (against the real difference in Mehl et al., arXiv:2010.07168). So a metal's formation energy can be about 0.1 eV too high for each Sn atom, as our fit to measured intermetallics also finds, with a wide scatter. That changes its energy above the hull only where elemental Sn is a competing phase."], "values": {"formation_energy_eV_per_atom": -0.711, "energy_above_hull_meV_per_atom": 88, "cohesive_energy_eV_per_atom": 4.05, "band_gap_eV": 0.0, "states_at_fermi_level_per_eV_per_atom": 0.48, "unenhanced_sommerfeld_coefficient_mJ_per_K2_per_mol_of_atoms": 1.12, "density_g_per_cm3": 11.17, "volume_Å3_per_atom": 18.96, "magnetic_order": "none", "formation_energy_with_spin_orbit_eV_per_atom": -0.724, "band_gap_with_spin_orbit_eV": 0.0, "states_at_fermi_level_with_spin_orbit_per_eV_per_atom": 0.49, "dimensions_of_bonding": 3, "is_polar": false, "nearest_neighbours_Å": {"Mg–Au": 2.76, "Sc–Au": 2.82, "Au–Sn": 2.97}, "neighbours": {"Sc": "8 Au (4 at 2.82, 3 at 3.00 and 1 at 3.06 Å) and 3 Sn at 3.32 Å", "Mg": "8 Au (2 at 2.76 and 6 at 2.84 Å) [cube]", "Au1": "1 Mg at 2.76 Å, 4 Sc (3 at 2.82 and 1 at 3.06 Å), 3 Sn at 2.97 Å and 3 Au at 3.36 Å", "Au2": "4 Sc (1 at 2.82 and 3 at 3.00 Å), 3 Mg at 2.84 Å, 1 Sn at 3.13 Å and 6 Au (3 at 3.15 and 3 at 3.36 Å)", "Sn": "8 Au (6 at 2.97 and 2 at 3.13 Å) and 6 Sc at 3.32 Å"}, "shortest_distances_of_other_pairs_Å": {"Sc–Mg": 3.4}, "lowest_mixture_of_other_formulas": [{"formula": "ScAu2", "space_group": "I4/mmm", "share_of_atoms": 0.375, "formation_energy_eV_per_atom": -0.874, "structure_is_from": "the Materials Project"}, {"formula": "ScAuSn", "space_group": "F-43m", "share_of_atoms": 0.375, "formation_energy_eV_per_atom": -0.852, "structure_is_from": "the Materials Project"}, {"formula": "MgAu", "space_group": "Pm-3m", "share_of_atoms": 0.25, "formation_energy_eV_per_atom": -0.61, "structure_is_from": "the Materials Project"}], "energy_above_that_mixture_meV_per_atom": 88}, "structure": {"cell": {"a": 4.727, "c": 23.521}, "sites": [["Sc", "6c", 0, 0, 0.2471], ["Mg", "3a", 0, 0, 0], ["Au", "6c", 0, 0, 0.1172], ["Au", "6c", 0, 0, 0.3669], ["Sn", "3b", 0, 0, 0.5]], "relaxed_in": "r²SCAN", "before_relaxation": {"source": "a calculated one from the Alexandria database", "space_group": "R-3m", "cell": {"a": 4.772, "c": 23.614}, "sites": [["Sc", "6c", 0, 0, 0.2475], ["Mg", "3a", 0, 0, 0], ["Au", "6c", 0, 0, 0.1178], ["Au", "6c", 0, 0, 0.3681], ["Sn", "3b", 0, 0, 0.5]]}}, "notes_on_the_results": {"notes": ["No lower state came from starting with parallel or opposed spins."]}, "run_times": {"relaxation_and_ground_state": ["The learned potential PET-MAD, first guess at the structure, which DFT may not use (8 atoms): 17 s on 4 vCPUs (Intel Xeon).", "Our DFT code, r²SCAN single point, 7 runs (8 atoms): from 8 s (256 k-points, light settings) to 18 s (256 k-points, spin-polarised, light settings) on 4 vCPUs (AMD EPYC), summing to 92 s.", "Our DFT code, r²SCAN single point, 4 runs (16 atoms, 128 k-points, spin-polarised, light settings): 9 to 23 s each on 16 vCPUs (AMD EPYC), summing to 56 s.", "Our DFT code, r²SCAN relaxation (8 atoms, 256 k-points, 5 steps): 19 s on 4 vCPUs (AMD EPYC).", "Our DFT code, r²SCAN single point with band energies (8 atoms, 338 k-points, bands at 154 k-points): 8 s on 16 vCPUs (AMD EPYC).", "Our DFT code, r²SCAN single point with density of states (8 atoms, 108 k-points, 864-point k-mesh for the density of states): 14 s on 4 vCPUs (AMD EPYC).", "Our DFT code, r²SCAN+SOC single point with density of states (8 atoms, 108 k-points, 864-point k-mesh for the density of states): 18 s on 16 vCPUs (AMD EPYC).", "Together these used 31 vCPU-minutes."]}}